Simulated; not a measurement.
{"material": "amorphous Si₆₈Y₂₀B₁₂ oxynitride with 60% N", "nominal_atomic_percent": {"B": 4.97, "N": 35.16, "O": 23.44, "Si": 28.15, "Y": 8.28}, "how_its_cells_were_made": "The learned potential PET-MAD-S 1.6 cooled 6 melts of about 100 atoms (starting temperature 4200 to 4400 K) at 110 to 120 K/ps, with its pressure corrected to DFT's, to 45% of their starting temperature, and then to 300 K in a few ps. VASP, in r²SCAN+rVV10 without spin, then relaxed each glass's atoms and volume at 0 K. Springs kept the hot anions from pairing. So fast a quench leaves more disorder than a real glass has, and the composition may really crystallise or unmix.", "caution": "Some of these results are doubtful; see the notes after them.", "cell": "Number 5 of 6. One cell's values scatter about the glass's.", "atoms_in_the_cell": {"B": 5, "N": 35, "O": 23, "Si": 28, "Y": 8}, "structure": {"method": "A learned potential's quench, last relaxed in r²SCAN+rVV10 by our DFT code.", "cubic_cell_side_angstrom": 10.724, "positions_angstrom": {"B": [[4.83, 5.51, 9.66], [6.4, 7.29, 5.03], [7.76, 5.04, 8.17], [5.29, 7.62, 2.75], [5.93, 10.52, 4.85]], "N": [[10.27, 7.64, 2.72], [8.8, 9.75, 6.18], [7.22, 10.58, 4.21], [1.71, 4.41, 6.54], [3.29, 2.61, 2.75], [6.07, 0.36, 9.6], [7.44, 4.34, 4.85], [4.63, 6.94, 9.59], [7.79, 1.85, 6.13], [4.24, 9.45, 0.16], [8.98, 10.13, 10.21], [7.21, 3.77, 8.22], [9.9, 3.55, 7.75], [9.96, 1.04, 4.55], [7.31, 2.47, 0.27], [5.84, 0.35, 1.68], [2.33, 1.25, 5.01], [10.53, 7.39, 5.55], [6.74, 2.38, 3.51], [5.47, 7.11, 1.42], [6.12, 5.15, 10.36], [5.79, 7.11, 3.92], [3.84, 4.68, 8.99], [9.17, 3.2, 2.46], [8.86, 4.29, 10.39], [2.89, 10.64, 2.5], [1.74, 2.87, 8.81], [8.61, 0.64, 2.15], [2.46, 4.11, 0.63], [8.77, 5.89, 8.2], [7.16, 7.42, 6.14], [2.32, 1.39, 0.36], [4.74, 0.39, 4.43], [8.62, 1.19, 8.57], [3.34, 0.49, 8.68]], "O": [[0.6, 1.6, 2.44], [4.63, 9.09, 8.16], [10.09, 1.99, 0.1], [4.71, 2.41, 0.24], [8.17, 6.81, 1.19], [2.72, 7.44, 0.85], [10.61, 8.44, 7.83], [0.55, 1.66, 6.79], [6.97, 4.8, 2.14], [4.43, 8.75, 2.76], [0.63, 0.42, 9.26], [3.7, 6.76, 6.89], [6.01, 9.98, 6.17], [0.73, 5.26, 9.21], [5.21, 2.84, 6.0], [1.73, 6.44, 3.69], [0.68, 9.94, 1.24], [0.74, 9.93, 5.76], [7.34, 9.19, 8.3], [2.31, 7.92, 8.63], [10.25, 7.61, 0.12], [10.22, 5.2, 4.17], [10.69, 5.27, 1.38]], "Si": [[7.3, 9.02, 6.7], [10.3, 8.91, 6.32], [4.54, 10.23, 9.36], [0.78, 0.83, 5.43], [2.29, 4.27, 9.68], [9.75, 1.59, 2.94], [2.07, 1.31, 9.42], [4.24, 7.7, 0.33], [6.66, 2.84, 5.2], [6.72, 5.99, 1.08], [8.46, 2.53, 7.57], [8.49, 0.45, 5.29], [0.86, 3.18, 7.34], [7.05, 0.84, 2.83], [5.98, 1.4, 0.27], [9.81, 0.81, 9.74], [9.89, 6.62, 1.34], [3.87, 7.66, 8.25], [8.93, 2.94, 0.75], [3.31, 2.7, 1.06], [7.66, 3.81, 3.21], [0.12, 6.69, 4.03], [7.67, 10.53, 9.16], [4.41, 10.1, 1.77], [1.56, 0.57, 1.58], [7.18, 3.87, 10.01], [3.39, 1.18, 3.68], [9.86, 4.75, 9.05]], "Y": [[9.07, 9.27, 1.53], [4.04, 0.86, 6.5], [8.82, 5.73, 5.8], [1.93, 8.34, 2.54], [1.3, 6.57, 7.19], [0.74, 8.89, 9.75], [1.32, 4.25, 2.66], [3.9, 4.56, 6.72]]}}, "density": {"method": "The volume that VASP's r²SCAN+rVV10 gave after the learned potential's quench.", "known_error": "It was 4% from the measured density (root mean square) in 45 oxide glasses and dense films.", "g_per_cm3": 3.25}, "thermal_conductivity": {"method": "Calculated by the harmonic theory of Allen and Feldman, in r²SCAN+rVV10 without spin, by our plane-wave PAW DFT code. That relaxed the cell's atoms again at its volume, to 0.003 eV/Å, and found its force constants by perturbation theory, at 500 eV and Γ. They were interpolated to 4×4×4 wavevectors, with the long-ranged forces of the Born charges. A mode's diffusivity sums its couplings to the others by the heat flux, and we gave that sum's delta function a Gaussian's standard deviation of 1.6 meV, which is four spacings of the lower half of the modes. The modes have Bose–Einstein statistics, and the structure is frozen at every temperature. Anharmonicity, the long free paths of sound waves, any electrons' heat and a film's interfaces are left out.", "known_error": "It usually reads low, and it failed its check on films. For about 55 bulk oxide glasses at room temperature, it gave a median 0.8 of the measured value, and 0.65 to 1.1 for eight in ten. About a quarter of those were measured as diffusivities, which we multiplied by our own heat capacities. For 19 oxide and nitride films the median was 0.8 too, but that range was 0.5 to 1.6, and it predicted the changes between one laboratory's films no better than assuming none. In–Zn and In–Ga–Zn oxides read 0.45 to 0.75, and no oxide of Hf or Zr could be checked. Other temperatures are nearly unchecked, and the cold values can be much lower still, as Si₃N₄'s was at 100 K.", "at_300_k_w_per_m_k": 0.871, "along_x_y_and_z_at_300_k_w_per_m_k": [0.995, 0.773, 0.844], "by_temperature_w_per_m_k": {"100 K": 0.37, "150 K": 0.551, "200 K": 0.689, "250 K": 0.792, "300 K": 0.871, "400 K": 0.978, "500 K": 1.04, "600 K": 1.09}}, "dielectric_response": {"method": "Perturbation theory in r²SCAN+rVV10 by our DFT code, on a shifted 2×2×2 mesh, with the ions' part from the harmonic modes at Γ. One soft mode can dominate that part in a cell.", "known_error": "These weren't themselves checked against measurements. In 356 oxide cells both constants were a median 2% above those of a method in VASP, whose static constant erred by about 25% against measured oxides. That one was 1.6 to 1.8 times too high for five of nine films with much La or Zr, and only 0.4 to 0.6 of the four highest measured constants, those of Nb₂O₅, SrTa₂O₆, LaLuO₃ and a bismuth borate.", "electronic_dielectric_constant": 3.6, "static_dielectric_constant": 9.23, "mean_born_charges_e": {"B": 1.95, "N": -2.34, "O": -2.04, "Si": 3.22, "Y": 3.63}}, "notes_on_the_results": {"caution": ["In this cell, as last relaxed in r²SCAN+rVV10 by our DFT code, boron has only two neighbours within 2 Å at 2 of 5 sites. The learned potential's fast quench often leaves such atoms, which a real glass needn't have. In r²SCAN+rVV10, cells with them typically have a harmonic mode at 1,800 to 2,100 cm⁻¹, which cells without them lack."]}, "run_times": ["r²SCAN+rVV10 relaxation, perturbation theory with a field and Allen–Feldman sums in our DFT code (99 atoms): 381 s on 16 vCPUs (AMD EPYC)."]}